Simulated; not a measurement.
{"formula": "CaNi2Si", "space_group": "Cmcm", "property": "Bader charges", "method": {"name": "r²SCAN, with Bader's analysis of the density", "program": "our DFT code", "known_error": "In our tests on over 100 crystals, our DFT code's and VASP's mean charges of an element differed by 0.01 e in the median, and by about 0.3 e at most, in perchlorates, where our DFT code's match a calculation with all the electrons."}, "notes": ["A Bader charge is not an oxidation state: in a salt it's usually smaller, and in an alloy it also counts how the atoms share the space.", "Our own script averages the atoms' charges, and gives any maximum of the density on a bond between two like atoms of a non-metal or metalloid to those atoms.", "Electrons between the atoms, as in an electride, count as an atom's unless the density has a maximum there."], "structure": {"cell": {"a": 3.802, "b": 10.669, "c": 6.581}, "sites": [["Ca", "4c", 0, 0.0595, 0.25], ["Ni", "8f", 0, 0.3139, 0.0645], ["Si", "4c", 0, 0.783, 0.25]], "relaxed_in": "r²SCAN", "starting_structure": "a calculated one from the Alexandria database"}, "values": {"mean_charges_e": {"Ca": 1.38, "Ni": -0.67, "Si": -0.05}, "mean_basin_volumes_Å3": {"Ca": 14.4, "Ni": 18.1, "Si": 16.1}}, "ground_state": {"method": "r²SCAN", "program": "our DFT code", "energy_above_hull_meV_per_atom": 39, "magnetic_order": "none"}, "notes_on_the_results": {"notes": ["The remaining notes are on the crystal's structure and ground state.", "The crystal lies 39 meV per atom above another structure of this formula, a measured one (COD 1534602) in space group P6_3/mmc."]}, "run_times": {"this_property": ["Our DFT code, r²SCAN single point with Bader charges (8 atoms, 750 k-points): 61 s on 4 vCPUs (Intel Xeon)."]}}